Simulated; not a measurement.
{"series": "Ions by the loss of PH3 from MH3(PH3), in the gas", "what_changes": "the central atom, M", "about": "These values are gathered from the members' own records, and the series may have further members that aren't given here. A pair of members is compared in the methods that have both. The methods disagree on it if two put it in opposite orders, each by more than any stated margin, and it's otherwise too close to tell if one is within that margin. Signs are counted likewise. A percentage is null where the mean size is within the margin. Agreement between methods doesn't show that they're right.", "quantities": [{"quantity": "the threshold at 0 K of dissociative ionisation, in eV", "methods_and_checks": ["A threshold is the least energy that an electron has to bring for the parts at rest, with no barrier or resonance calculated, and a negative one means that the step gives out energy. Single points in PySCF, in a triple-zeta basis with diffuse functions (quadruple zeta for CCSD(T)), on ωB97X-D3(BJ) structures, with a shared spin–orbit shift and, unless the value is vertical, zero-point energy. A member may never have been made. Each ion has the lowest form that any start reached. Other isomers weren't searched for, and may lie lower. The check that follows covers only the members that are marked as within it. On 16 measured thresholds of dissociative ionisation (of halomethanes, three hydrides and three carbonyls), ωB97M-V is off by a mean of 0.25 eV (2.1%), which passes the limit of 3% that was set beforehand, as do its trends."], "members": [{"member": "e⁻ + BH3(PH3) → BH3⁺ + PH3 + 2 e⁻", "ωB97M-V": 12.77, "PBE0-D3(BJ)": 12.9, "r²SCAN-D4": 12.83, "B2GP-PLYP-D3(BJ)": 12.76, "CCSD(T)": 12.88}, {"member": "e⁻ + AlH3(PH3) → AlH3⁺ + PH3 + 2 e⁻", "ωB97M-V": 10.9, "PBE0-D3(BJ)": 10.89, "r²SCAN-D4": 10.82, "B2GP-PLYP-D3(BJ)": 10.91, "CCSD(T)": 11.01}, {"member": "e⁻ + GaH3(PH3) → GaH3⁺ (as loosely held pieces) + PH3 + 2 e⁻", "note": "GaH3⁺ has 1 stretched or broken Ga–H bond (2.17 Å). Without the long bond, its pieces are GaH2 (Hirshfeld charge +0.82) and H (Hirshfeld charge +0.18). So this value isn't comparable with an intact ion's.", "ωB97M-V": 10.67, "PBE0-D3(BJ)": 10.63, "r²SCAN-D4": 10.72, "B2GP-PLYP-D3(BJ)": 10.65, "CCSD(T)": 10.75}, {"member": "e⁻ + InH3(PH3) → InH3⁺ (as loosely held pieces) + PH3 + 2 e⁻", "note": "InH3⁺ has 1 stretched or broken In–H bond (2.45 Å). Without the long bond, its pieces are InH2 (Hirshfeld charge +0.85) and H (Hirshfeld charge +0.15). So this value isn't comparable with an intact ion's.", "ωB97M-V": 10.01, "PBE0-D3(BJ)": 9.9, "r²SCAN-D4": 9.94, "B2GP-PLYP-D3(BJ)": 9.93, "CCSD(T)": 10.0}], "agreement": {"margin": 0.05, "all methods": {"on_each_member's_sign": {"agree": 4, "disagree": 0}, "on_each_pair's_order": {"agree": 6, "disagree": 0}}, "PBE0-D3(BJ) against ωB97M-V": {"on_each_member's_sign": {"agree": 4, "disagree": 0}, "on_each_pair's_order": {"agree": 6, "disagree": 0}, "mean_difference": -0.0075, "mean_absolute_difference_as_percent_of_the_mean_size": 0.7, "mean_absolute_difference_in_changes_between_members_as_percent_of_their_mean_size": 8.8}, "r²SCAN-D4 against ωB97M-V": {"on_each_member's_sign": {"agree": 4, "disagree": 0}, "on_each_pair's_order": {"agree": 6, "disagree": 0}, "mean_difference": -0.01, "mean_absolute_difference_as_percent_of_the_mean_size": 0.6, "mean_absolute_difference_in_changes_between_members_as_percent_of_their_mean_size": 6.3}, "B2GP-PLYP-D3(BJ) against ωB97M-V": {"on_each_member's_sign": {"agree": 4, "disagree": 0}, "on_each_pair's_order": {"agree": 6, "disagree": 0}, "mean_difference": -0.025, "mean_absolute_difference_as_percent_of_the_mean_size": 0.3, "mean_absolute_difference_in_changes_between_members_as_percent_of_their_mean_size": 3.3}, "CCSD(T) against ωB97M-V": {"on_each_member's_sign": {"agree": 4, "disagree": 0}, "on_each_pair's_order": {"agree": 6, "disagree": 0}, "mean_difference": 0.0725, "mean_absolute_difference_as_percent_of_the_mean_size": 0.7, "mean_absolute_difference_in_changes_between_members_as_percent_of_their_mean_size": 4.6}}}, {"quantity": "the threshold at 0 K of dissociative attachment, with the electron on what remains, in eV", "methods_and_checks": ["A threshold is the least energy that an electron has to bring for the parts at rest, with no barrier or resonance calculated, and a negative one means that the step gives out energy. Single points in PySCF, in a triple-zeta basis with diffuse functions (quadruple zeta for CCSD(T)), on ωB97X-D3(BJ) structures, with a shared spin–orbit shift and, unless the value is vertical, zero-point energy. A member may never have been made. Each ion has the lowest form that any start reached. Other isomers weren't searched for, and may lie lower. Thresholds of attachment aren't checked against measurements."], "members": [{"member": "e⁻ + AlH3(PH3) → AlH3⁻ + PH3", "ωB97M-V": 0.27, "PBE0-D3(BJ)": 0.17, "r²SCAN-D4": 0.09, "B2GP-PLYP-D3(BJ)": 0.31, "CCSD(T)": 0.18}, {"member": "e⁻ + GaH3(PH3) → GaH3⁻ + PH3", "ωB97M-V": 0.18, "PBE0-D3(BJ)": 0.19, "r²SCAN-D4": 0.11, "B2GP-PLYP-D3(BJ)": 0.3, "CCSD(T)": 0.17}, {"member": "e⁻ + InH3(PH3) → InH3⁻ + PH3", "ωB97M-V": -0.15, "PBE0-D3(BJ)": -0.15, "r²SCAN-D4": -0.23, "B2GP-PLYP-D3(BJ)": -0.03, "CCSD(T)": -0.17}], "agreement": {"margin": 0.05, "all methods": {"on_each_member's_sign": {"agree": 2, "disagree": 0, "too_close_to_tell": 1}, "on_each_pair's_order": {"agree": 2, "disagree": 0, "too_close_to_tell": 1}}, "PBE0-D3(BJ) against ωB97M-V": {"on_each_member's_sign": {"agree": 3, "disagree": 0}, "on_each_pair's_order": {"agree": 2, "disagree": 0, "too_close_to_tell": 1}, "mean_difference": -0.03, "mean_absolute_difference_as_percent_of_the_mean_size": 18.3, "mean_absolute_difference_in_changes_between_members_as_percent_of_their_mean_size": 26.2}, "r²SCAN-D4 against ωB97M-V": {"on_each_member's_sign": {"agree": 3, "disagree": 0}, "on_each_pair's_order": {"agree": 2, "disagree": 0, "too_close_to_tell": 1}, "mean_difference": -0.11, "mean_absolute_difference_as_percent_of_the_mean_size": 55.0, "mean_absolute_difference_in_changes_between_members_as_percent_of_their_mean_size": 26.2}, "B2GP-PLYP-D3(BJ) against ωB97M-V": {"on_each_member's_sign": {"agree": 2, "disagree": 0, "too_close_to_tell": 1}, "on_each_pair's_order": {"agree": 2, "disagree": 0, "too_close_to_tell": 1}, "mean_difference": 0.0933, "mean_absolute_difference_as_percent_of_the_mean_size": 46.7, "mean_absolute_difference_in_changes_between_members_as_percent_of_their_mean_size": 19.0}, "CCSD(T) against ωB97M-V": {"on_each_member's_sign": {"agree": 3, "disagree": 0}, "on_each_pair's_order": {"agree": 2, "disagree": 0, "too_close_to_tell": 1}, "mean_difference": -0.04, "mean_absolute_difference_as_percent_of_the_mean_size": 20.0, "mean_absolute_difference_in_changes_between_members_as_percent_of_their_mean_size": 19.0}}}]}